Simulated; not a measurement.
{"formula": "SrCaMg2In4", "space_group": "R-3m", "property": "Bader charges", "method": {"name": "r²SCAN, with Bader's analysis of the density", "program": "our DFT code", "known_error": "In our tests on over 100 crystals, our DFT code's and VASP's mean charges of an element differed by 0.01 e in the median, and by about 0.3 e at most, in perchlorates, where our DFT code's match a calculation with all the electrons."}, "notes": ["Sites are numbered by element in the order of the structure's list, and are given only where an element's atoms differ by 0.05 e or more.", "A Bader charge is not an oxidation state: in a salt it's usually smaller, and in an alloy it also counts how the atoms share the space.", "Our own script averages the atoms' charges, and gives any maximum of the density on a bond between two like atoms of a non-metal or metalloid to those atoms.", "Electrons between the atoms, as in an electride, count as an atom's unless the density has a maximum there."], "caution": "The crystal's structure or ground state is in some doubt; see the notes after the results.", "values": {"mean_charges_e": {"Sr": 1.37, "Ca": 1.32, "Mg": 1.41, "In": -1.38}, "charges_of_unlike_sites_e": {"In1": -1.41, "In2": -1.35}, "mean_basin_volumes_Å3": {"Sr": 22.9, "Ca": 15.2, "Mg": 9.1, "In": 42.5}}, "structure": {"cell": {"a": 4.917, "c": 32.425}, "sites": [["Sr", "3a", 0, 0, 0], ["Ca", "3b", 0, 0, 0.5], ["Mg", "6c", 0, 0, 0.2394], ["In", "6c", 0, 0, 0.1169], ["In", "6c", 0, 0, 0.3962]], "relaxed_in": "r²SCAN", "starting_structure": "a calculated one from the Alexandria database"}, "ground_state": {"method": "r²SCAN", "program": "our DFT code", "energy_above_hull_meV_per_atom": 87, "magnetic_order": "none"}, "notes_on_the_results": {"notes": ["The remaining notes are on the crystal's structure and ground state.", "The crystal's relaxation moved far from the starting structure."]}, "run_times": {"this_property": ["Our DFT code, r²SCAN single point with Bader charges (8 atoms, 400 k-points): 18 s on 4 vCPUs (AMD EPYC)."]}}